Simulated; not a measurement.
{"property": "how strain changes a hop's barrier", "host": "hcp Ru", "formula": "Ru", "defect": "Ta on a site of Ru paired with a vacancy of Ru", "symbol": "Ta_Ru–v_Ru", "method": "Plane-wave PAW DFT, in a supercell of 96 sites with 4×4×4 k-points, Methfessel–Paxton smearing of 0.2 eV and the defect's own symmetry, at 0 K and without vibrations, dispersion or spin–orbit coupling. The starts are the lowest form and the highest saddle of the lowest path for long-range travel that a search with elastic bands had found in r²SCAN, without strain and with an older build. That path keeps the vacancy within 3.8 Å of the guest. PBEsol relaxed the atoms to 0.005 eV/Å without strain, and to 0.01 at each strain of the series. The saddle, to twice those forces, came from a minimum-mode search on 2×2×2 k-points that tested its curvature and order once but not its ends, and was mostly followed by relaxations across that mode and our own Newton steps along it. r²SCAN and RPBE each moved the atoms again, without strain. Each method has its own lattice and elastic constants, and its cutoff's middle is 390 eV in PBEsol, 450 eV in r²SCAN and 390 eV in RPBE. Each relaxed cell was searched for lower electronic states of that symmetry. A strained one starts from the unstrained structure and magnetic order, so another form may come lower under strain. Dipoles come from the stress less the perfect supercell's, averaged over the defect's own symmetry.", "known_error": "This kind missed its check against measurements. The main methods missed five measured migration volumes, all small and four of them in metals, by 93% of their mean size on average, and one in its sign. PBEsol came within 15% on average of ten activation volumes of diffusion in Cu, Ag, Au and Al, but those are mostly the vacancy's formation. Five interstitials' anisotropies at rest in bcc metals came within 4% on average, though four were measured only as one range. No compound or saddle's anisotropy was checked. The k-mesh suits the barrier and the migration volume, in which its error mostly cancels, but is coarse for each state's own relaxation volume and dipole. ", "definitions": "Strain and stress are positive in tension. The conventional cell's a lies along x and its b in the plane of x and y, and tensors are listed as xx, yy, zz, yz, xz and xy. The elastic dipole is minus the formation energy's slope in the strain, with the atoms' chemical potentials fixed. The relaxation volume is that energy's slope in the pressure, where 1 Å³ is 6.24 meV/GPa. It's the crystal's change of volume at a fixed number of sites. An atom's listed neighbours are only its nearest, and may leave out bonds that are over about a tenth longer. So these volumes and the series leave out the new site that a vacancy's atom may take elsewhere, which its formation volume and enthalpy would include. The barrier is the saddle's energy over the lowest form's, which needn't lie beside it, and leaves out the defect's formation. The migration dipole is the saddle's less the mean over the lowest form's orientations, and a positive migration volume means that pressure raises the barrier. Under biaxial strain the crystal is a film on the named plane with a free face, and under uniaxial stress a bar along the named direction with free sides, both by linear elasticity. Slopes are for the printed orientation under each equivalent plane or direction. The series takes at each sign the one that lowers the energy most, as if the defect could turn, and does so for the form and the saddle separately, so it gives the easiest copy of this hop, which needn't be enough for long-range travel. The barrier's slopes hold only while a strain splits the lowest form's orientations by less than kT.", "notes": ["In this host the slopes under biaxial strain or uniaxial stress may depend on the k-mesh. In three of eight repeats on a finer k-mesh in non-cubic metals, a single defect's slope under biaxial strain or uniaxial stress moved by 12 to 17%, while its volume held.", "Another form lay within 0.15 eV of the lowest, and could fall below it under strain.", "Another path's top lay within 0.15 eV of this saddle, and could come lower under strain."], "host_crystal": {"space_group": "P6_3/mmc", "a_b_c_Å": {"PBEsol": [2.691, 2.691, 4.247], "r²SCAN": [2.704, 2.704, 4.262], "RPBE": [2.734, 2.734, 4.312]}, "volume_per_atom_Å3": {"PBEsol": 13.32, "r²SCAN": 13.49, "RPBE": 13.96}, "bulk_modulus_GPa": {"PBEsol": 347, "r²SCAN": 338, "RPBE": 296}, "elastic_constants_in_PBEsol_GPa": {"C11": 630, "C12": 203, "C13": 189, "C33": 711, "C44": 209, "C66": 214}}, "lowest_form": {"structure_in_PBEsol": {"point_group_within_0.04_Å": "m", "in_words": "One Ta has 11 Ru at 2.62 to 2.78 Å, and lies on a site of Ru, which in the perfect crystal has 12 neighbours at a mean 2.66 Å. A site of Ru, which in the perfect crystal has 12 neighbours at a mean 2.66 Å, is empty, with 1 Ta at 2.50 Å and 11 Ru at 2.60 to 2.73 Å from its middle.", "nearest_atoms_Å": ["Ta -0.64 0.37 -1.00", "Ru 0.64 -1.89 3.12", "Ru 1.95 0.39 3.12", "Ru -0.69 0.40 3.13", "Ru -0.71 2.00 1.05", "Ru -2.09 -0.38 1.05", "Ru 0.66 -1.93 -1.12", "Ru 2.00 0.40 -1.12", "Ru 1.98 -2.69 1.01", "Ru 3.32 -0.37 1.01", "Ru 1.97 1.95 1.01", "Ru -0.70 -2.68 1.01", "Ru 0.66 -0.38 -3.27", "Ru 0.67 2.76 -1.11", "Ru -2.06 -1.96 -1.11", "Ru -0.70 1.96 -3.24", "Ru -2.05 -0.37 -3.24", "Ru -2.07 2.75 -1.12", "Ru -3.42 0.41 -1.12"]}, "Bader_charges_and_volumes_in_PBEsol": "Ta +1.25 e and 13.0 Å³", "elastic_dipole_eV": {"PBEsol": [-1.2, -1.3, 0.7, 1.3, -2.3, -0.1], "r²SCAN": [-0.9, -1.0, 0.9, 1.3, -2.2, -0.1], "RPBE": [-0.5, -0.6, 1.3, 1.2, -2.0, -0.1]}, "relaxation_volume_Å3": {"PBEsol": -0.3, "r²SCAN": -0.2, "RPBE": 0.0}}, "saddle": {"structure_in_PBEsol": {"point_group_within_0.04_Å": "1", "in_words": "One Ta has 12 Ru at 2.62 to 2.81 Å, and lies on a site of Ru, which in the perfect crystal has 12 neighbours at a mean 2.66 Å. One Ru lies between the sites, with 4 Ru at 2.39 to 2.52 Å. A site of Ru, which in the perfect crystal has 12 neighbours at a mean 2.66 Å, is empty, with 1 Ta at 2.56 Å and 10 Ru at 2.59 to 2.89 Å from its middle. A site of Ru, which in the perfect crystal has 12 neighbours at a mean 2.66 Å, is empty, with 11 Ru at 2.56 to 2.87 Å from its middle.", "nearest_atoms_Å": ["Ta -0.46 1.42 -1.55", "Ru 0.08 -0.39 0.52", "Ru -2.03 0.74 0.55", "Ru 0.88 -0.93 2.75", "Ru 0.90 -0.96 -1.71", "Ru 2.23 -1.70 0.52", "Ru -1.80 -0.94 -1.56", "Ru -1.78 -0.91 2.59", "Ru -0.48 1.40 2.60", "Ru 2.16 1.42 2.62", "Ru -0.49 -3.19 -1.59", "Ru -0.50 -3.19 2.63", "Ru -0.50 3.01 0.54", "Ru 2.20 1.42 -1.61", "Ru 3.52 0.66 0.52", "Ru 0.83 -3.99 0.52", "Ru -0.48 2.99 -3.74", "Ru -1.84 0.65 -3.73", "Ru 0.88 0.64 -3.77", "Ru -3.19 -1.69 0.53"]}, "Bader_charges_and_volumes_in_PBEsol": "Ta +1.24 e and 12.5 Å³; Ru +0.00 e and 16.0 Å³", "elastic_dipole_eV": {"PBEsol": [6.1, 2.6, 7.8, 0.2, -1.7, -4.6], "r²SCAN": [6.6, 3.5, 7.9, 0.2, -1.6, -4.2], "RPBE": [6.2, 3.1, 7.7, 0.2, -1.5, -4.1]}, "relaxation_volume_Å3": {"PBEsol": 2.5, "r²SCAN": 2.8, "RPBE": 3.0}}, "hop": {"largest_moves_between_its_ends": "Ru by (1.4, 2.3, 0.0) Å", "barrier_eV": {"PBEsol": 2.49, "r²SCAN": 2.42, "RPBE": 2.22}, "migration_dipole_eV": {"PBEsol": [7.3, 3.8, 7.0, 0.2, -1.7, -4.6], "r²SCAN": [7.5, 4.4, 7.0, 0.2, -1.6, -4.2], "RPBE": [6.8, 3.7, 6.5, 0.2, -1.5, -4.1]}, "migration_volume_Å3": {"PBEsol": 2.8, "r²SCAN": 3.0, "RPBE": 3.1}, "slopes_of_the_barrier": {"meV_per_%_of_biaxial_strain": {"(0 0 1)": {"PBEsol": -74, "r²SCAN": -81, "RPBE": -72}}, "meV_per_%_of_strain_under_uniaxial_stress": {"[1 0 0]": {"PBEsol": -49, "r²SCAN": -50, "RPBE": -46}, "[1 1 0]": {"PBEsol": 34, "r²SCAN": 25, "RPBE": 27}, "[0 1 0]": {"PBEsol": -66, "r²SCAN": -66, "RPBE": -61}}}, "classical_rates_with_an_assumed_prefactor_of_1e13_per_s": {"at_400_°C": {"log10_of_hops_per_s": {"PBEsol": -5.6, "r²SCAN": -5.1, "RPBE": -3.6}, "factor_at_1_GPa_of_pressure": {"PBEsol": 0.74, "r²SCAN": 0.73, "RPBE": 0.72}, "range_of_the_methods_in_decades": 2.0}}}, "agreement_of_the_methods": "Each of the defect's volumes and slopes has 3 methods. Of the 6 that aren't close to zero, they agree on every sign, and their range is a median 11% of the largest size.", "series_in_PBEsol": {"hydrostatic_pressure": {"volume_change_%": [-1.5, 0.0, 1.5], "pressure_GPa": [5.41, 0.0, -5.01], "lowest_form": {"mean_distance_from_Ta_to_its_11_nearest_Ru_Å": [2.69, 2.704, 2.719], "mean_distance_from_an_empty_site_of_Ru_to_its_neighbours_Å": [2.629, 2.647, 2.665]}, "saddle": {"mean_distance_from_Ta_to_its_12_nearest_Ru_Å": [2.701, 2.716, 2.73], "mean_distance_from_an_empty_site_of_Ru_to_its_neighbours_less_any_that_has_left_its_site_Å": [2.667, 2.683, 2.699]}, "barrier_eV": [2.576, 2.485, 2.396]}, "biaxial_strain_on_(0 0 1)": {"strain_%": [-2.0, -1.0, 0.0, 1.0, 2.0], "stress_GPa": [-16.55, -7.79, 0.0, 6.87, 12.88], "volume_change_per_unit_strain": 1.47, "lowest_form": {"mean_distance_from_Ta_to_its_11_nearest_Ru_Å": [2.674, 2.689, 2.704, 2.72, 2.736], "mean_distance_from_an_empty_site_of_Ru_to_its_neighbours_Å": [2.616, 2.631, 2.647, 2.663, 2.678]}, "saddle": {"mean_distance_from_Ta_to_its_12_nearest_Ru_Å": [2.688, 2.702, 2.716, 2.73, 2.745], "mean_distance_from_an_empty_site_of_Ru_to_its_neighbours_less_any_that_has_left_its_site_Å": [2.657, 2.67, 2.683, 2.696, 2.709]}, "barrier_eV": [2.603, 2.552, 2.485, 2.406, 2.315]}, "uniaxial_stress_along_[1 0 0]_unless_another_is_named": {"strain_%": [-1.0, 0.0, 1.0], "stress_GPa": [-5.65, 0.0, 5.15], "volume_change_per_unit_strain": 0.54, "lowest_form": {"direction": ["[1 1 0]", null, "[1 0 0]"], "mean_distance_from_Ta_to_its_11_nearest_Ru_Å": [2.7, 2.704, 2.711], "mean_distance_from_an_empty_site_of_Ru_to_its_neighbours_Å": [2.641, 2.647, 2.653]}, "saddle": {"direction": ["[1 1 0]", null, "[0 1 0]"], "mean_distance_from_Ta_to_its_12_nearest_Ru_Å": [2.711, 2.716, 2.723], "mean_distance_from_an_empty_site_of_Ru_to_its_neighbours_less_any_that_has_left_its_site_Å": [2.679, 2.683, 2.688]}, "barrier_eV": [2.451, 2.485, 2.416]}}, "run_times": ["PBEsol relaxation and search for lower states of the perfect supercell, in the DFT code (96 atoms): 56 s on 32 vCPUs (AMD EPYC).", "PBEsol relaxation and search for lower states, in the DFT code (95 atoms): 559 s on 32 vCPUs (AMD EPYC).", "PBEsol relaxations and searches for lower states under strain of the perfect supercell, in the DFT code, 5 runs (96 atoms): 111 to 219 s each on 32 vCPUs (AMD EPYC).", "PBEsol relaxations and searches for lower states under strain, in the DFT code, 3 runs (95 atoms): 781 to 2,690 s each on 32 vCPUs (AMD EPYC, Intel Xeon).", "PBEsol saddle search, in the DFT code (95 atoms): 384 s on 32 vCPUs (AMD EPYC).", "PBEsol saddle search and search for lower states, in the DFT code (95 atoms): 648 s on 32 vCPUs (AMD EPYC).", "PBEsol saddle searches and searches for lower states under strain, in the DFT code, 3 runs (95 atoms): 1,202 to 1,626 s each on 32 vCPUs (AMD EPYC, Intel Xeon).", "r²SCAN relaxation and search for lower states of the perfect supercell, in the DFT code (96 atoms): 87 s on 32 vCPUs (AMD EPYC).", "r²SCAN relaxation and search for lower states, in the DFT code (95 atoms): 772 s on 32 vCPUs (AMD EPYC).", "r²SCAN saddle search and search for lower states, in the DFT code (95 atoms): 1,155 s on 32 vCPUs (Intel Xeon).", "RPBE relaxation and search for lower states of the perfect supercell, in the DFT code (96 atoms): 60 s on 32 vCPUs (AMD EPYC).", "RPBE relaxation and search for lower states, in the DFT code (95 atoms): 419 s on 32 vCPUs (AMD EPYC).", "RPBE saddle search and search for lower states, in the DFT code (95 atoms): 374 s on 32 vCPUs (AMD EPYC)."]}